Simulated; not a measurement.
{"formula": "Cu2AlSe2S", "space_group": "Cc", "property": "plasma frequency and Fermi velocity", "method": {"name": "r²SCAN", "program": "The DFT code and BoltzTraP2 26.3.1", "known_error": "In our tests on 28 metals, its plasma frequencies missed the measured ones by 13% in the median and were mostly too high, most of all in the magnets Fe and FeSn, at 1.7 and 2.6 times the measured."}, "notes": ["BoltzTraP2 interpolated the bands from 282 irreducible k-points. The sums over the Fermi surface are at 300 K, without spin–orbit coupling. The plasma frequency is Drude's, unscreened. All electrons are taken to have one mean free path λ, which isn't calculated. Correlations that make electrons heavier are left out."], "values": {"plasma_frequency_eV": 2.37, "rms_fermi_velocity_1e5_m_per_s": 2.7, "resistivity_times_mean_free_path_1e-16_ohm_m2": 26.0, "lowest_plasma_frequency_eV": 2.06, "highest_plasma_frequency_eV": 2.71, "resistivity_times_mean_free_path_along_best_axis_1e-16_ohm_m2": 19.2, "resistivity_times_mean_free_path_along_worst_axis_1e-16_ohm_m2": 35.7}, "structure": {"cell": {"a": 6.703, "b": 11.546, "c": 6.661, "beta": 110.46}, "sites": [["Cu", "4a", 0, 0.0747, 0], ["Cu", "4a", 0.0199, 0.2401, 0.5213], ["Al", "4a", 0.0379, 0.4143, 0.026], ["Se", "4a", 0.3925, 0.0833, 0.139], ["Se", "4a", 0.3975, 0.2539, 0.6406], ["S", "4a", 0.3954, 0.4174, 0.1402]], "relaxed_in": "r²SCAN", "starting_structure": "a calculated one from the Open Quantum Materials Database"}, "ground_state": {"method": "r²SCAN", "program": "dft", "energy_above_hull_meV_per_atom": 16, "magnetic_order": "none"}, "notes_on_the_results": {"notes": ["The plasma frequency is 2.71 eV at 2° from c, 2.29 at 2° from the normal to the bc plane and 2.06 along b, with a root mean square of 2.37. On their own k-mesh, these sums have 0.59 states per eV and atom at the Fermi level.", "The resistivity times λ is 19.2 × 10⁻¹⁶ Ω m² along c, 28.6 normal to the bc plane and 35.7 along b, with a harmonic mean of 26.0."]}, "run_times": {"this_property": ["r²SCAN single point with band energies, 3 runs (12 atoms, 192 k-points): from 23 s (bands at 94 k-points) to 45 s (bands at 320 k-points) on 16 vCPUs (AMD EPYC), summing to 1.7 min.", "BoltzTraP2, band interpolation and Boltzmann transport, 2 runs (12 atoms, 5 bands): 3 s (94 irreducible k-points) and 3 s (282 irreducible k-points) on 4 vCPUs (AMD EPYC).", "Together these used 28 vCPU-minutes."]}}